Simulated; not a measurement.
{"material": "amorphous Si₅₅B₄₅ oxynitride with 37% N", "family": "silicate glasses and oxynitrides", "design": {"base": "Si", "second": "B", "second_percent": 45, "third": null, "third_percent": 0, "fourth": null, "fourth_percent": 0, "nitrogen": 37}, "nominal_atomic_percent": {"B": 18.02, "N": 22.19, "O": 37.78, "Si": 22.02}, "method": "One cell of this glass, which learned potentials quenched from the melt and DFT then relaxed. One cell's values scatter about the glass's. Springs kept the hot anions from pairing. So fast a quench leaves more disorder than a real glass has, and the composition may really crystallise or unmix. VASP then calculated the cells in r²SCAN+rVV10 at one k-point, without spin. A learned potential proposes how the ions follow a strain or a field, and directions in which it slides are pinned. That can leave one cell's modulus a fifth too high. The moduli are Voigt's averages, an upper bound. Neighbours are counted within 1.32 times the cation's usual distance to its three nearest anions, and their means are over the cations. The mean bond length averages each kind of bond's median. The formation energy is from the elements' crystals and molecules, with no correction. The electrons' responses are plain r²SCAN's. The spectrum is of independent electrons on a finer mesh, with the empty bands raised by HSE06's shift. Tauc's line is fitted where α is 30,000 to 200,000 per cm, and no gap is given where it ends well below the cells' lowest transitions. The index is at 633 nm, from ε∞ in a finite field, with that spectrum's dispersion.", "check_against_measurements": {"summary": "Against measurements on dense films and bulk glasses of oxides and oxynitrides, this method's mean error, and its root-mean-square error in a change, were: density 1% low and 5% (45 cases); Young's modulus 18% low and 21% (29 cases); index 1% high and 3% (34 cases); dielectric constant κ 3% low and 37% (76 cases); Tauc gap 13% low and 23% (31 cases, and 1 with no value). Over amorphous materials of all sorts, they were 1% high and 2% for 50 bond lengths, and 1% high and 13% for 53 coordination numbers. No formation energy or thermal conductivity was compared.", "properties": {"density": {"bar": "met", "least_change_taken_as_resolved": "12%"}, "Young's modulus": {"bar": "missed, with an error in a change of 21% (23% among films), against a bar of 11% and 64% for predicting no change", "least_change_taken_as_resolved": "26%"}, "refractive index": {"bar": "missed, with an error in a change of 4.1% among films, against a bar of 3.5% and 19% for predicting no change", "least_change_taken_as_resolved": "7%"}, "dielectric constant κ": {"bar": "missed, with an error in a change of 37% (45% among films), against a bar of 15% and 90% for predicting no change", "least_change_taken_as_resolved": "57%"}, "Tauc gap": {"bar": "missed, with an error in a change of 23%, against a bar of 9% and 39% for predicting no change", "least_change_taken_as_resolved": "26%"}, "mean bond length": {"bar": "missed, with an error in a change of 2.7% among films, against a bar of 2% and 22% for predicting no change", "least_change_taken_as_resolved": "4%"}, "mean coordination number": {"bar": "missed, with an error in a change of 13% (15% among films), against a bar of 10% and 69% for predicting no change", "least_change_taken_as_resolved": "17%"}}}, "caution": "Some of these results are doubtful; see the notes after them.", "atoms_in_the_cell": {"B": 18, "N": 22, "O": 38, "Si": 22}, "density_g_per_cm3": 2.417, "youngs_modulus_gpa": 106.007, "mean_coordination": 3.575, "mean_bond_length_angstrom": 1.573, "formation_energy_ev_per_atom": -2.058, "static_dielectric_constant": 4.941, "refractive_index": 1.671, "tauc_gap_ev": 4.646, "bulk_modulus_gpa": 79.093, "shear_modulus_gpa": 41.518, "electronic_dielectric_constant": 2.742, "hse06_gap_between_levels_at_gamma_ev": 4.742, "failures": [], "structure_from_the_learned_potential": {"cubic_cell_side_angstrom": 10.606, "positions_angstrom": {"B": [[6.918, 9.754, 6.28], [1.282, 2.046, 0.634], [4.435, 5.946, 6.319], [4.507, 1.324, 10.045], [0.424, 8.981, 5.017], [7.474, 4.937, 0.525], [4.245, 10.535, 3.089], [2.015, 7.514, 6.233], [5.135, 3.91, 5.319], [10.23, 0.064, 6.612], [9.537, 8.127, 2.972], [5.497, 1.849, 1.791], [2.805, 6.465, 2.045], [8.188, 3.587, 9.077], [3.858, 1.853, 5.499], [9.545, 1.144, 0.936], [3.184, 7.419, 0.012], [8.879, 9.836, 4.767]], "N": [[5.21, 2.491, 5.447], [1.063, 7.699, 5.196], [4.111, 5.981, 2.378], [0.773, 9.997, 6.044], [4.602, 7.176, 10.565], [4.453, 1.276, 2.513], [4.489, 2.423, 9.11], [9.942, 9.113, 4.039], [5.613, 8.913, 5.989], [9.922, 6.681, 3.143], [2.819, 2.556, 4.509], [4.491, 4.279, 0.147], [1.483, 2.012, 2.109], [0.094, 1.478, 0.088], [9.274, 1.873, 2.144], [8.735, 0.266, 0.086], [7.544, 9.448, 4.845], [10.591, 2.855, 4.529], [4.721, 9.077, 8.679], [3.473, 0.725, 6.167], [7.21, 3.868, 10.152], [8.427, 4.086, 3.487]], "O": [[8.733, 5.216, 0.946], [6.792, 7.299, 8.899], [6.485, 2.734, 2.065], [4.077, 6.511, 5.098], [7.37, 1.501, 4.036], [4.621, 6.742, 7.384], [8.956, 8.441, 9.684], [7.711, 9.282, 7.427], [2.448, 6.471, 0.699], [0.122, 4.265, 2.193], [1.63, 3.726, 6.635], [8.84, 2.425, 8.936], [0.175, 5.222, 8.241], [9.023, 7.016, 7.444], [2.688, 4.695, 8.794], [6.68, 9.023, 0.232], [4.642, 4.611, 6.411], [8.29, 4.618, 8.215], [2.901, 10.524, 3.421], [6.494, 5.65, 1.137], [10.15, 0.455, 7.955], [5.567, 4.617, 4.219], [2.164, 2.692, 10.43], [6.155, 7.229, 3.737], [1.429, 5.078, 4.459], [6.668, 0.547, 6.5], [5.578, 1.67, 0.349], [3.757, 0.274, 10.355], [8.867, 8.597, 1.826], [1.968, 7.043, 2.903], [7.95, 2.933, 5.946], [5.167, 9.577, 3.293], [2.933, 8.58, 6.581], [2.218, 10.311, 8.298], [9.551, 4.979, 5.902], [9.21, 0.193, 5.738], [2.538, 8.525, 10.169], [2.098, 6.388, 6.963]], "Si": [[4.897, 5.76, 0.877], [1.51, 3.525, 5.029], [3.292, 3.571, 9.735], [8.324, 9.218, 0.378], [5.004, 6.093, 3.816], [5.742, 8.175, 9.78], [1.636, 4.989, 7.628], [2.345, 10.297, 6.655], [0.061, 2.72, 2.787], [9.1, 3.672, 5.047], [0.878, 6.515, 3.963], [6.101, 8.746, 4.372], [9.642, 1.061, 9.359], [3.269, 9.708, 9.33], [2.806, 1.574, 3.109], [9.4, 5.464, 7.439], [5.672, 3.238, 10.134], [9.385, 5.169, 2.443], [8.137, 8.044, 8.317], [4.594, 8.357, 7.13], [7.862, 2.531, 2.905], [6.78, 1.804, 5.549]]}}, "structure_relaxed_by_dft": {"cubic_cell_side_angstrom": 10.589, "positions_angstrom": {"B": [[6.917, 9.758, 6.265], [1.271, 2.053, 0.623], [4.37, 5.951, 6.298], [4.531, 1.26, 10.038], [0.431, 8.973, 5.008], [7.477, 4.941, 0.51], [4.217, 10.508, 3.07], [2.016, 7.492, 6.225], [5.089, 3.911, 5.318], [10.21, 0.073, 6.597], [9.528, 8.128, 2.969], [5.489, 1.834, 1.801], [2.801, 6.427, 2.04], [8.177, 3.589, 9.053], [3.853, 1.843, 5.521], [9.502, 1.172, 0.927], [3.168, 7.367, 10.573], [8.87, 9.849, 4.739]], "N": [[5.188, 2.499, 5.458], [1.068, 7.687, 5.193], [4.111, 5.953, 2.373], [0.769, 9.979, 6.044], [4.588, 7.134, 10.523], [4.427, 1.274, 2.506], [4.528, 2.366, 9.122], [9.932, 9.106, 4.034], [5.623, 8.906, 5.978], [9.913, 6.681, 3.137], [2.806, 2.54, 4.521], [4.501, 4.228, 0.163], [1.468, 2.005, 2.1], [0.061, 1.543, 0.078], [9.229, 1.886, 2.141], [8.717, 0.27, 0.078], [7.537, 9.461, 4.807], [10.565, 2.86, 4.526], [4.716, 9.07, 8.67], [3.488, 0.701, 6.17], [7.227, 3.844, 10.148], [8.415, 4.104, 3.474]], "O": [[8.741, 5.228, 0.923], [6.792, 7.292, 8.872], [6.445, 2.762, 2.07], [4.046, 6.533, 5.071], [7.332, 1.522, 4.031], [4.624, 6.741, 7.358], [8.947, 8.433, 9.68], [7.722, 9.282, 7.407], [2.45, 6.415, 0.686], [0.126, 4.262, 2.182], [1.597, 3.696, 6.645], [8.8, 2.416, 8.854], [0.192, 5.221, 8.254], [9.046, 7.032, 7.436], [2.709, 4.653, 8.786], [6.658, 8.996, 0.242], [4.512, 4.6, 6.38], [8.286, 4.646, 8.22], [2.864, 10.495, 3.407], [6.492, 5.644, 1.122], [10.138, 0.45, 7.943], [5.578, 4.631, 4.247], [2.195, 2.639, 10.405], [6.161, 7.222, 3.724], [1.448, 5.07, 4.463], [6.661, 0.565, 6.503], [5.633, 1.585, 0.367], [3.745, 0.241, 10.378], [8.84, 8.6, 1.832], [1.962, 7.028, 2.882], [7.929, 2.961, 5.939], [5.14, 9.549, 3.276], [2.927, 8.571, 6.586], [2.209, 10.32, 8.3], [9.548, 4.988, 5.902], [9.196, 0.229, 5.716], [2.519, 8.477, 10.124], [2.116, 6.355, 6.946]], "Si": [[4.892, 5.728, 0.869], [1.503, 3.517, 5.032], [3.323, 3.516, 9.711], [8.302, 9.209, 0.386], [5.001, 6.095, 3.811], [5.731, 8.149, 9.761], [1.648, 4.966, 7.633], [2.338, 10.28, 6.657], [0.047, 2.718, 2.783], [9.084, 3.689, 5.039], [0.886, 6.505, 3.96], [6.098, 8.743, 4.353], [9.613, 1.075, 9.33], [3.254, 9.684, 9.322], [2.786, 1.569, 3.11], [9.406, 5.477, 7.44], [5.699, 3.18, 10.164], [9.379, 5.182, 2.426], [8.14, 8.047, 8.304], [4.596, 8.36, 7.116], [7.829, 2.556, 2.906], [6.762, 1.823, 5.553]]}}, "notes_on_the_results": {"known_limit": "Over the 6 cells of amorphous Si₅₅B₄₅ oxynitride with 37% N, 9 of the 108 B atoms have only two neighbours. The learned potential's fast quench often leaves such atoms, so boron's coordination here, and the properties that depend on it, needn't be a real glass's."}, "run_times": ["melt and quench on the learned potential PET-MAD-S 1.6, 6 runs (97 to 100 atoms): 3,770 to 8,884 s each on 4 vCPUs (AMD EPYC, Intel Xeon).", "r²SCAN+rVV10 relaxation in VASP, 6 runs (97 to 100 atoms): 177 to 1,205 s each on 16 vCPUs (AMD EPYC, Intel Xeon).", "r²SCAN response to a field in VASP, 4 runs (97 to 100 atoms): 568 to 1,666 s each on 16 vCPUs (AMD EPYC, Intel Xeon).", "r²SCAN+rVV10 force constants in VASP, 4 runs (97 to 100 atoms): 301 to 498 s each on 16 vCPUs (AMD EPYC, Intel Xeon).", "r²SCAN+rVV10 elastic constants in VASP, 6 runs (97 to 100 atoms): 491 to 2,073 s each on 16 vCPUs (AMD EPYC, Intel Xeon).", "HSE06 levels in VASP, 4 runs (97 to 100 atoms): 86 to 134 s each on 16 vCPUs (AMD EPYC, Intel Xeon).", "r²SCAN optical spectrum in VASP, 4 runs (97 to 100 atoms): 295 to 514 s each on 16 vCPUs (AMD EPYC, Intel Xeon)."]}